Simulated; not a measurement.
{"material": "amorphous SiO₂/largely crystalline HfO₂ with an oxide layer of 75% Y and 25% Eu", "family": "dipole layers between amorphous silica and largely crystalline hafnia", "design": {"dopant": "Y", "codopant": "Eu", "share": 25}, "added_cations_1e14_per_cm2": {"Eu": 1.81, "Y": 5.44}, "method": "Learned potentials made this structure. NEP89 quenched the two films, and PET-MAD relaxed them, and then, with every mass set to 25 u, melted the middle of the stack at 5000 K, held it at 3200 K for 4.5 ps, cooled it to 1400 K in 9 ps and then to 100 K, and relaxed it. r²SCAN in VASP at 420 eV (PAW, Γ point, dipole correction) then relaxed it for up to 12 steps, towards 0.12 eV/Å. Atoms tagged 0 stayed where the potentials put them, and those tagged 2 moved as one body. A threshold shift is the vacuum step of a blank, which is the same stack with a layer of HfO₂, less this stack's. The learned potential is poor for open 4f shells, so it melted Y in place of Eu, and only the DFT relaxation tells the two apart. There Eu is trivalent, with its 4f electrons held in the core, so their levels are left out of the gap. Our DFT code has no PAW file of Eu, Gd or Yb with 4f in the core, so VASP calculated these cells. The undoped ones are our DFT code's.", "check_against_measurements": "This method missed its check: for six elements, differences between mean shifts were 0.32 V off, where 0.25 was allowed and predicting no change gives 0.44. That supports a large change's direction, and not its size. The other quantities are unchecked. No measured shift was compared for Eu. Measured with Y alone, in other stacks: −0.14 V for 0.1 nm of its oxide, and −0.22 V for 0.7 nm (Zheng et al., IEEE Transactions on Electron Devices, 2022).", "limits": "There is no silicon channel, gate metal or fixed charge, and the layer was put at the interface by hand. The potentials have no explicit long-range electrostatics. PET-MAD's energies favour large dipoles more than r²SCAN's do, so it probably exaggerates differences between layers. The slab's free faces can set its gap. The melt's height is fixed by an assumed volume for each oxide, which the added thickness mostly repeats.", "note": "This is one small glass. Its step scatters from glass to glass by 0.6 to 1.2 V, depending on the layer, so only the mean of many is a prediction. A state's shares are of its weight inside VASP's PAW spheres, and another division would give other shares.", "zero_of_the_shifts": "The blank only adds HfO₂ to HfO₂, which should shift nothing, yet its vacuum step lies 0.26 ± 0.05 V from that of the stack with no layer, for an unknown cause. So the zero of these shifts is unsure by about that much, and those from the blank were mostly more negative than the measured ones.", "threshold_shift_of_all_cells_V": {"mean": -0.601, "standard_error": 0.073, "cells": 128, "mean_from_the_stack_with_no_layer": -0.336}, "r2SCAN": {"vacuum_step_hafnia_less_silica_eV": -1.224, "slab_gap_eV": 3.925, "highest_filled_state_shares": {"Si": 0.0, "O": 0.9, "Hf": 0.08, "Y": 0.01, "Eu": 0.01}, "lowest_empty_state_shares": {"Si": 0.0, "O": 0.15, "Hf": 0.83, "Y": 0.01, "Eu": 0.0}, "threshold_shift_V": -0.284, "largest_force_left_eV_per_angstrom": 0.145, "dopants": {"Eu": {"effective_coordination_number": 4.97, "oxygen_bond_angstrom": 2.264, "share_of_its_oxygens_on_Si": 0.5, "share_of_its_oxygens_on_Hf": 0.4}, "Y": {"effective_coordination_number": 5.01, "oxygen_bond_angstrom": 2.26, "share_of_its_oxygens_on_Si": 0.38, "share_of_its_oxygens_on_Hf": 0.69}}, "Si_O_Si_bridges": 43, "oxygens_on_one_Si": 10, "O_O_bonds": 0}, "structure_from_the_learned_potentials": {"cell_angstrom": [10.5, 10.5, 29.0], "elements": "Si O O O O O O Si O Si O O Si O Si Si O O O O O O O Si O Si Si Si O Si O O Si O Si O O O Si Si O O O O O O Si Si O O O O O O Si Si O O O O O Si Si O O O O Si O Si O Si O Hf Hf O Hf Hf Hf O O Hf Hf O O Hf Hf O Hf O O O O O O O Hf O Hf Hf O O O Hf O O O O O O Hf O O Hf O O O Hf O O O Hf O O O Hf O Hf O O O O O O O Hf Hf O Hf Hf O O O O Y Y Y O O O Y O O Y O O O Eu O O O Y O Eu", "tags": "00010101010100010110011010101001110000010110100111100011001011001011111012222121222122121121212221111221221122111111122222211221112121211221211111111111111111111111", "positions_angstrom": [[4.192, 7.309, 6.232], [10.113, 2.678, 6.908], [5.676, 0.878, 5.11], [4.428, 4.517, 12.038], [7.445, 2.252, 6.616], [1.972, 10.37, 10.793], [2.158, 2.069, 6.387], [5.66, 10.056, 10.873], [2.629, 6.923, 6.005], [2.953, 3.838, 11.7], [1.363, 6.406, 8.333], [2.503, 4.875, 10.496], [7.486, 5.762, 8.567], [6.693, 7.176, 8.453], [5.198, 10.013, 5.929], [8.495, 0.262, 9.782], [8.448, 8.192, 6.366], [7.535, 5.196, 10.067], [8.914, 6.779, 11.697], [10.499, 6.681, 5.965], [5.989, 3.708, 5.242], [4.475, 3.78, 15.446], [4.04, 7.111, 12.825], [3.377, 1.341, 7.182], [0.434, 8.12, 10.616], [1.363, 6.176, 6.705], [0.58, 9.638, 11.27], [5.959, 2.256, 5.992], [4.587, 0.619, 10.397], [1.162, 3.162, 7.068], [6.44, 9.789, 6.95], [8.01, 4.431, 12.558], [1.385, 4.982, 9.35], [9.814, 0.036, 10.702], [8.837, 1.728, 7.213], [5.156, 6.067, 5.873], [8.263, 9.516, 8.769], [6.666, 4.734, 7.612], [5.213, 7.354, 9.07], [7.898, 4.291, 14.172], [4.788, 8.552, 5.326], [5.822, 9.794, 14.92], [4.691, 6.277, 10.138], [4.737, 2.256, 7.092], [7.154, 0.204, 10.738], [1.644, 3.34, 8.624], [6.424, 5.077, 6.018], [4.743, 10.438, 13.933], [4.671, 1.556, 14.198], [6.918, 3.034, 14.489], [9.34, 3.908, 14.758], [8.926, 6.031, 7.883], [8.643, 1.626, 8.82], [3.774, 10.405, 6.598], [5.536, 2.617, 15.187], [7.745, 5.683, 11.585], [4.245, 7.67, 7.83], [7.83, 5.786, 5.518], [5.427, 8.683, 10.06], [1.404, 4.589, 6.382], [0.878, 6.452, 12.653], [0.019, 6.702, 11.308], [8.938, 6.659, 6.373], [8.978, 0.225, 6.601], [2.091, 3.761, 13.029], [2.813, 1.052, 8.68], [0.084, 5.412, 10.266], [3.021, 0.978, 10.254], [2.933, 2.365, 11.049], [4.73, 6.096, 11.776], [6.361, 6.387, 12.157], [8.029, 9.513, 7.158], [3.57, 2.866, 17.842], [9.683, 1.378, 23.463], [4.435, 9.211, 22.362], [0.936, 7.772, 23.887], [6.184, 1.376, 23.464], [2.563, 0.056, 19.637], [9.683, 6.627, 23.462], [5.839, 1.781, 16.566], [2.685, 8.095, 22.07], [7.933, 9.214, 22.365], [2.685, 6.624, 23.459], [4.458, 3.637, 20.235], [0.931, 5.332, 23.829], [0.934, 3.961, 22.361], [9.71, 4.962, 19.543], [7.929, 5.334, 23.836], [2.845, 7.06, 19.9], [1.263, 8.983, 20.298], [7.935, 2.526, 23.889], [9.04, 0.571, 16.624], [6.184, 2.847, 22.074], [7.042, 6.65, 17.755], [7.935, 7.775, 23.89], [4.434, 7.772, 23.888], [7.933, 3.964, 22.363], [8.508, 6.706, 19.832], [8.505, 6.712, 16.408], [5.935, 10.032, 19.706], [4.721, 6.498, 19.693], [2.684, 2.844, 22.068], [4.432, 2.523, 23.888], [3.715, 8.974, 16.663], [7.929, 0.085, 23.838], [9.672, 0.125, 21.878], [9.632, 2.999, 18.647], [7.006, 1.168, 19.0], [0.937, 2.523, 23.887], [2.68, 0.12, 21.877], [2.603, 3.501, 19.524], [7.874, 4.191, 20.225], [1.312, 3.613, 16.139], [5.456, 2.536, 18.626], [4.46, 0.972, 19.617], [0.844, 1.102, 15.807], [7.938, 9.392, 20.175], [0.935, 9.211, 22.361], [9.683, 8.099, 22.074], [6.179, 0.124, 21.878], [0.931, 0.082, 23.831], [4.434, 3.962, 22.361], [2.681, 5.37, 21.876], [10.339, 10.315, 18.838], [5.942, 4.386, 18.127], [6.184, 6.624, 23.463], [6.178, 5.373, 21.876], [6.593, 5.769, 19.508], [9.825, 5.414, 17.548], [0.881, 4.173, 20.34], [4.435, 0.081, 23.833], [1.647, 1.738, 19.712], [6.185, 8.097, 22.074], [4.16, 9.057, 20.274], [9.672, 5.374, 21.877], [1.035, 6.692, 17.104], [9.787, 8.302, 19.584], [9.684, 2.848, 22.074], [2.684, 1.375, 23.461], [0.335, 10.068, 16.897], [4.434, 5.33, 23.832], [7.754, 8.312, 15.526], [2.339, 6.055, 15.703], [2.553, 5.348, 18.524], [1.923, 8.027, 13.885], [6.078, 7.576, 14.264], [9.905, 2.703, 16.528], [9.808, 8.157, 17.535], [3.375, 9.795, 14.556], [2.557, 0.034, 17.561], [7.136, 10.188, 16.562], [5.412, 9.482, 17.819], [2.817, 7.828, 18.056], [9.161, 1.319, 19.827], [7.372, 5.679, 14.876], [1.549, 8.604, 16.051], [5.281, 9.875, 12.494], [0.885, 4.886, 14.378], [0.7, 9.417, 12.85], [4.676, 7.38, 15.881], [10.339, 6.642, 15.39], [4.181, 5.427, 16.929], [0.642, 6.731, 19.42], [2.719, 2.086, 15.956]]}, "structure_after_r2SCAN": {"cell_angstrom": [10.5, 10.5, 29.0], "elements": "Si O O O O O O Si O Si O O Si O Si Si O O O O O O O Si O Si Si Si O Si O O Si O Si O O O Si Si O O O O O O Si Si O O O O O O Si Si O O O O O Si Si O O O O Si O Si O Si O Hf Hf O Hf Hf Hf O O Hf Hf O O Hf Hf O Hf O O O O O O O Hf O Hf Hf O O O Hf O O O O O O Hf O O Hf O O O Hf O O O Hf O O O Hf O Hf O O O O O O O Hf Hf O Hf Hf O O O O Y Y Y O O O Y O O Y O O O Eu O O O Y O Eu", "tags": "00010101010100010110011010101001110000010110100111100011001011001011111012222121222122121121212221111221221122111111122222211221112121211221211111111111111111111111", "positions_angstrom": [[4.192, 7.309, 6.232], [10.113, 2.678, 6.908], [5.676, 0.878, 5.11], [4.534, 4.486, 12.0], [7.445, 2.252, 6.616], [2.11, 10.346, 10.79], [2.158, 2.069, 6.387], [5.724, 10.049, 10.787], [2.629, 6.923, 6.005], [3.087, 3.757, 11.688], [1.363, 6.406, 8.333], [2.512, 4.799, 10.534], [7.486, 5.762, 8.567], [6.693, 7.176, 8.453], [5.198, 10.013, 5.929], [8.558, 0.251, 9.783], [8.448, 8.192, 6.366], [7.569, 5.164, 10.044], [8.958, 6.852, 11.596], [10.499, 6.681, 5.965], [5.989, 3.708, 5.242], [4.573, 3.713, 15.362], [4.085, 7.082, 12.736], [3.377, 1.341, 7.182], [0.53, 8.122, 10.522], [1.363, 6.176, 6.705], [0.699, 9.619, 11.218], [5.959, 2.256, 5.992], [4.738, 0.599, 10.124], [1.162, 3.162, 7.068], [6.44, 9.789, 6.95], [8.211, 4.464, 12.474], [1.418, 4.953, 9.355], [9.919, 0.018, 10.65], [8.837, 1.728, 7.213], [5.156, 6.067, 5.873], [8.263, 9.516, 8.769], [6.666, 4.734, 7.612], [5.213, 7.354, 9.07], [7.969, 4.197, 14.059], [4.788, 8.552, 5.326], [6.176, 9.791, 14.565], [4.713, 6.232, 10.097], [4.737, 2.256, 7.092], [7.242, 0.156, 10.772], [1.644, 3.34, 8.624], [6.424, 5.077, 6.018], [4.884, 10.378, 13.828], [4.73, 1.492, 14.064], [6.911, 2.986, 14.214], [9.354, 3.669, 14.659], [8.926, 6.031, 7.883], [8.643, 1.626, 8.82], [3.774, 10.405, 6.598], [5.606, 2.551, 15.03], [7.831, 5.703, 11.53], [4.245, 7.67, 7.83], [7.83, 5.786, 5.518], [5.475, 8.644, 10.052], [1.404, 4.589, 6.382], [0.936, 6.426, 12.549], [0.066, 6.726, 11.222], [8.938, 6.659, 6.373], [8.978, 0.225, 6.601], [2.293, 3.543, 13.052], [2.813, 1.052, 8.68], [0.1, 5.397, 10.232], [3.16, 0.933, 10.212], [3.148, 2.307, 11.014], [4.804, 6.063, 11.727], [6.432, 6.364, 12.112], [8.029, 9.513, 7.158], [3.603, 2.491, 17.641], [9.774, 1.032, 23.255], [4.526, 8.866, 22.154], [1.027, 7.427, 23.678], [6.275, 1.03, 23.255], [2.578, -0.226, 19.509], [9.774, 6.282, 23.254], [5.996, 1.67, 16.359], [2.776, 7.749, 21.861], [8.024, 8.868, 22.157], [2.775, 6.278, 23.251], [4.505, 3.3, 20.032], [1.022, 4.986, 23.62], [1.025, 3.615, 22.152], [9.783, 4.649, 19.405], [8.02, 4.988, 23.627], [2.894, 6.754, 19.738], [1.406, 8.572, 20.142], [8.026, 2.181, 23.681], [9.139, 0.381, 16.9], [6.275, 2.501, 21.866], [6.956, 6.35, 17.597], [8.026, 7.43, 23.681], [4.524, 7.427, 23.68], [8.023, 3.618, 22.155], [8.568, 6.413, 19.628], [8.552, 6.537, 16.401], [5.967, 9.747, 19.511], [4.768, 6.163, 19.525], [2.775, 2.498, 21.86], [4.523, 2.178, 23.679], [3.724, 8.761, 16.57], [8.02, -0.261, 23.63], [9.763, -0.221, 21.67], [9.731, 2.739, 18.542], [7.0, 0.856, 18.762], [1.027, 2.177, 23.679], [2.77, -0.226, 21.669], [2.663, 3.221, 19.296], [7.939, 3.892, 20.051], [1.306, 3.455, 16.008], [5.457, 2.238, 18.427], [4.499, 0.647, 19.454], [0.821, 0.868, 15.676], [8.035, 9.111, 19.947], [1.025, 8.865, 22.153], [9.774, 7.753, 21.866], [6.27, -0.222, 21.669], [1.022, -0.264, 23.622], [4.525, 3.616, 22.152], [2.771, 5.024, 21.668], [10.631, 9.972, 18.784], [5.998, 4.078, 18.006], [6.275, 6.279, 23.254], [6.269, 5.027, 21.668], [6.65, 5.44, 19.37], [9.836, 5.148, 17.426], [0.98, 3.89, 20.157], [4.525, -0.264, 23.625], [1.727, 1.47, 19.557], [6.276, 7.752, 21.866], [4.241, 8.726, 20.071], [9.762, 5.028, 21.668], [1.107, 6.397, 16.949], [9.89, 7.975, 19.454], [9.774, 2.503, 21.866], [2.775, 1.029, 23.252], [0.473, 9.824, 16.818], [4.524, 4.985, 23.624], [7.83, 8.188, 15.589], [2.404, 5.869, 15.535], [2.629, 5.052, 18.323], [2.106, 7.903, 13.753], [6.251, 7.518, 14.22], [9.944, 2.506, 16.432], [9.927, 7.908, 17.433], [3.586, 9.716, 14.583], [2.547, -0.257, 17.445], [7.195, 10.14, 16.458], [5.442, 9.306, 17.584], [2.901, 7.497, 17.88], [9.209, 0.92, 19.479], [7.478, 5.576, 14.796], [1.619, 8.377, 15.897], [5.136, 9.894, 12.312], [0.87, 4.738, 14.195], [0.834, 9.348, 12.79], [4.734, 7.277, 15.68], [10.335, 6.414, 15.326], [4.355, 5.351, 16.842], [0.713, 6.402, 19.257], [2.732, 1.938, 15.619]]}, "run_times": ["melt and quench of 2 cells with the learned potential PET-MAD, 64 runs (164 atoms): 2,312 to 5,777 s each on 4 vCPUs (AMD EPYC, Intel Xeon).", "r²SCAN relaxation in VASP, 128 runs (164 atoms): 1,114 to 4,416 s each on 16 vCPUs (AMD EPYC, Intel Xeon).", "HSE06 single point in VASP, 4 runs (164 atoms): 1,417 to 2,151 s each on 16 vCPUs (AMD EPYC)."]}